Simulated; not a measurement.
{"property": "adsorption energy", "adsorbate": "HCl", "adsorbate_name": "hydrogen chloride", "adsorbate_formula": "HCl", "surface": "bare Pd(111)", "series": ["Adsorption of the hydrides of Si, P, S and Cl on bare Pd(111), changing the element", "Adsorption of the hydrogen halides on bare Pd(111), changing the halogen", "Adsorption of chlorinating gases on bare Pd(111), changing the gas", "Adsorption of HCl on the close-packed faces of bare metals, changing the metal"], "definition": "The energy of the slab with one adsorbate, less those of the relaxed clean slab and the free adsorbate, so that a negative one means binding. It has no zero-point, thermal or spin–orbit term.", "method": "Plane-wave PAW DFT, with a dipole correction and Gaussian smearing of 0.2 eV, extrapolated to none. r²SCAN+rVV10 relaxed the slabs at a cutoff of 570 eV with a shifted 2×2 mesh, and their energies are single points with a shifted 3×3 mesh. rev-vdW-DF2, vdW-DF2 and RPBE each relaxed the lowest structure and its references again, with no search of its own (so a looser form may be lower in it) and with the slab scaled to its own lattice, at 510 eV (570 for vdW-DF2). The free adsorbate is in a box, at Γ with 0.01 eV of smearing. The DFT code's cutoffs are the middle of a smooth edge, and its single points have its search for lower electronic states. The slab's runs have no spin, though r²SCAN+rVV10 would lower the clean one's free energy at this smearing by 0.43 eV by making it magnetic, which is probably an artefact.", "slab": "The slab was cut from the bulk crystal, with 4 atomic layers. The lowest 2 are held at the bulk's places. Its cell has 64 Pd, and one adsorbate on one side, which is 0.95 per nm².", "search": "The learned potential PET-MAD with D3 and another learned potential proposed poses from 208 starts and 24 further moves. DFT took a few steps in 11 trials, and went on to relax 5. The search was for the whole molecule, and didn't look for its reactions, whose products may lie much lower. Starts were put in contact, so a barrier may lie between the gas and a structure here.", "known_errors": "Against 21 measured energies of atoms, CH₃, CO and NO on late transition metals, most at a higher coverage than ours, r²SCAN+rVV10 failed our check. It missed them by 0.55 eV on average (23% of their mean), always binding too strongly, and changes between like cases by 0.14 eV (38%). The other methods' errors in the energies were 20% in rev-vdW-DF2, 8% in vdW-DF2 and 8% in RPBE. For CO and NO alone r²SCAN+rVV10's error was 51%, and it put CO on another site on 4 of 5 metals where it is measured on top. None of those adsorbates had Cl. Against the RPA on its own structures, on Cu, Ru, Mo and TiN, r²SCAN+rVV10 bound molecules more strongly by 0.42 eV on average (44%, in 38 cases), and atoms and radicals by 0.45 eV (12%, in 17). rev-vdW-DF2 did so by 21% and 13%. In 70 random cases, two searches that were at least as thorough as this one differed by over 0.05 eV in five (by up to 1.2 eV, or about 50%), and in a sixth only one of them found a minimum with the molecule whole. So a lower structure is missed in a few per cent or more. In 25 cases, 1.3 to 2 times the area moved the energy by 0.02 eV on average (1%), and 0.19 at most. On ten metallic faces two more held layers moved CO's and O's energies by 0.06 eV on average (2%), and by 0.13 at most.", "outcome": "No start stayed whole when DFT relaxed it, even one that began with no bond to the surface, so there is no value for the whole adsorbate. The rest is for the lowest product of those starts or of the same at other sites, which needn't be the lowest that there is.", "energy_of_that_product_eV": {"r²SCAN+rVV10": -1.76, "rev-vdW-DF2": -1.46, "vdW-DF2": -1.0, "RPBE": -0.85}, "agreement": "The 4 functionals agree on the sign. They span 0.91 eV, or 52% of r²SCAN+rVV10's value.", "in_r²SCAN+rVV10": {"geometry": {"about": "A bond here is a distance within 0.4 Å of the sum of two covalent radii, or 0.3 Å with H.", "binding": "It is split into Cl (bonded to the surface's Pd) and H (bonded to the surface's Pd). Within the adsorbate 1 Cl–H bond opened.", "bonds_to_the_surface": {"adsorbate Cl to surface Pd": {"ang": [2.39, 2.42, 2.51], "bond_index_ICOBI": [0.26, 0.25, 0.19]}, "adsorbate H to surface Pd": {"ang": [1.75, 1.78, 1.83], "bond_index_ICOBI": [0.27, 0.26, 0.22]}}, "height_of_its_lowest_Cl_over_the_outermost_Pd_ang": 1.8, "largest_move_in_the_slab_but_for_H_ang": {"Pd": 0.09}, "shortest_distance_to_its_periodic_images_ang": 8.05}, "rVV10's_term_within_the_whole_eV": -0.23, "bader_charges_e": {"net_on_the_adsorbate's_atoms": -0.5, "at_its_closest_bonds_before_and_after": {"adsorbate Cl": [-0.29, -0.4], "adsorbate H": [0.29, -0.1], "surface Pd": [-0.03, 0.09]}}, "dipole_of_the_free_adsorbate_debye": 1.12, "work_function_clean_and_covered_eV": [5.33, 5.42], "d_band_centre_of_the_clean_site_from_the_fermi_level_eV": {"Pd": -1.82}, "other_relaxed_structures": [{"binding": "It is split into Cl (bonded to the surface's Pd) and H (bonded to the surface's Pd). Within the adsorbate 1 Cl–H bond opened.", "energy_from_the_same_zero_eV": -0.53}], "structure": {"about": "In Å, from the slab's nearest atom, with z along the outward normal.", "cell_ang": [[11.004, 0.0, 0.0], [-5.502, 9.529, 0.0], [0.0, 0.0, 24.0]], "adsorbate": ["Cl 1.42 4.20 1.79", "H -0.07 1.57 0.77"], "nearest_atoms_of_the_slab": ["Pd 0.00 0.00 0.00", "Pd -1.42 2.44 0.00", "Pd 1.40 2.39 0.05", "Pd 2.83 4.87 -0.02", "Pd -0.06 4.88 0.00", "Pd -2.77 0.05 -0.02", "Pd 2.78 0.03 -0.02", "Pd -1.37 0.85 -2.27", "Pd 1.38 0.87 -2.24", "Pd 0.00 3.23 -2.26", "Pd 1.38 7.24 -0.03", "Pd 4.15 2.42 -0.03"]}}, "as_the_other_functionals_relaxed_it": {"rev-vdW-DF2": {"lattice_longer_by_percent": 0.6, "bond_from_its_Cl_to_Pd_ang": 2.4}, "vdW-DF2": {"lattice_longer_by_percent": 5.1, "bond_from_its_Cl_to_Pd_ang": 2.51}, "RPBE": {"lattice_longer_by_percent": 2.3, "bond_from_its_Cl_to_Pd_ang": 2.44}}, "orbital_levels_from_the_vacuum_eV": {"about": "An empty level within 1.2 eV of the vacuum is left out.", "r²SCAN+rVV10": {"free_adsorbate": {"highest_filled": -8.34}}}, "runs_below": "They are those on the slab with its adsorbate, and any that ran out of memory. The references' had like inputs, and are left out with their warnings. The first steps were stopped after six on purpose, which the DFT code can call a failure.", "run_times": ["relaxations with a learned potential, and not DFT (66 atoms): 7 s on one shared H100.", "search for poses with the learned potential PET-MAD-S 1.6.0 and D3 (66 atoms): 449 s on 16 vCPUs (Intel Xeon).", "r²SCAN+rVV10 first steps from several poses in the DFT code, 3 runs (66 atoms): 470 to 916 s each on 8 vCPUs (AMD EPYC).", "r²SCAN+rVV10 relaxation, 5 runs (66 atoms): 195 to 671 s each on 8 vCPUs (AMD EPYC).", "r²SCAN+rVV10 single point, 2 runs (66 atoms): 304 to 592 s each on 8 vCPUs (AMD EPYC).", "rev-vdW-DF2 relaxation (66 atoms): 138 s on 8 vCPUs (AMD EPYC).", "rev-vdW-DF2 single point (66 atoms): 83 s on 8 vCPUs (AMD EPYC).", "vdW-DF2 relaxation (66 atoms): 155 s on 8 vCPUs (AMD EPYC).", "vdW-DF2 single point (66 atoms): 139 s on 8 vCPUs (Intel Xeon).", "RPBE relaxation (66 atoms): 67 s on 8 vCPUs (AMD EPYC).", "RPBE single point (66 atoms): 79 s on 8 vCPUs (AMD EPYC)."]}